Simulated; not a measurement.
{"material": "amorphous SiO₂/largely crystalline HfO₂ with an oxide layer of 75% Ti and 25% Yb", "family": "dipole layers between amorphous silica and largely crystalline hafnia", "design": {"dopant": "Ti", "codopant": "Yb", "share": 25}, "added_cations_1e14_per_cm2": {"Ti": 5.44, "Yb": 1.81}, "method": "Learned potentials made this structure. NEP89 quenched the two films, and PET-MAD relaxed them, and then, with every mass set to 25 u, melted the middle of the stack at 5000 K, held it at 3200 K for 4.5 ps, cooled it to 1400 K in 9 ps and then to 100 K, and relaxed it. r²SCAN in VASP at 420 eV (PAW, Γ point, dipole correction) then relaxed it for up to 12 steps, towards 0.12 eV/Å. Atoms tagged 0 stayed where the potentials put them, and those tagged 2 moved as one body. A threshold shift is the vacuum step of a blank, which is the same stack with a layer of HfO₂, less this stack's. The learned potential is poor for open 4f shells, so it melted Lu in place of Yb, and only the DFT relaxation tells the two apart. There Yb is trivalent, with its 4f electrons held in the core, so their levels are left out of the gap. Our DFT code has no PAW file of Eu, Gd or Yb with 4f in the core, so VASP calculated these cells. The undoped ones are our DFT code's.", "check_against_measurements": "This method missed its check: for six elements, differences between mean shifts were 0.32 V off, where 0.25 was allowed and predicting no change gives 0.44. That supports a large change's direction, and not its size. The other quantities are unchecked. Measured with Ti alone, in other stacks: about +0.25 V for 1 nm of its oxide (Maeng et al., Applied Physics Letters 96, 082905, 2010). No measured shift was compared for Yb.", "limits": "There is no silicon channel, gate metal or fixed charge, and the layer was put at the interface by hand. The potentials have no explicit long-range electrostatics. PET-MAD's energies favour large dipoles more than r²SCAN's do, so it probably exaggerates differences between layers. The slab's free faces can set its gap. The melt's height is fixed by an assumed volume for each oxide, which the added thickness mostly repeats.", "note": "This is one small glass. Its step scatters from glass to glass by 0.6 to 1.2 V, depending on the layer, so only the mean of many is a prediction. A state's shares are of its weight inside VASP's PAW spheres, and another division would give other shares.", "zero_of_the_shifts": "The blank only adds HfO₂ to HfO₂, which should shift nothing, yet its vacuum step lies 0.26 ± 0.05 V from that of the stack with no layer, for an unknown cause. So the zero of these shifts is unsure by about that much, and those from the blank were mostly more negative than the measured ones. This layer's mean shift is negative from the blank and positive from the stack with no layer, so the calculation doesn't show which way it moves a threshold.", "threshold_shift_of_all_cells_V": {"mean": -0.087, "standard_error": 0.07, "cells": 126, "mean_from_the_stack_with_no_layer": 0.182}, "r2SCAN": {"vacuum_step_hafnia_less_silica_eV": -1.682, "slab_gap_eV": 3.607, "highest_filled_state_shares": {"O": 0.93, "Si": 0.0, "Hf": 0.0, "Ti": 0.02, "Yb": 0.04}, "lowest_empty_state_shares": {"O": 0.11, "Si": 0.0, "Hf": 0.08, "Ti": 0.81, "Yb": 0.0}, "threshold_shift_V": 0.038, "largest_force_left_eV_per_angstrom": 0.117, "dopants": {"Ti": {"effective_coordination_number": 3.96, "oxygen_bond_angstrom": 1.849, "share_of_its_oxygens_on_Si": 0.12, "share_of_its_oxygens_on_Hf": 0.79}, "Yb": {"effective_coordination_number": 4.23, "oxygen_bond_angstrom": 2.148, "share_of_its_oxygens_on_Si": 0.7, "share_of_its_oxygens_on_Hf": 0.5}}, "Si_O_Si_bridges": 43, "oxygens_on_one_Si": 10, "O_O_bonds": 0}, "structure_from_the_learned_potentials": {"cell_angstrom": [10.5, 10.5, 29.0], "elements": "O O O O O O Si Si Si O O O Si O Si Si Si Si O O O O O Si O O O Si O O Si O O O Si O O O Si O O Si O O O O O Si Si O Si O O O O O Si O O Si O Si O Si Si Si O O Si O O O O Hf Hf O Hf Hf O O Hf O O O Hf O O O O O O O Hf O Hf O O O O O Hf Hf O O O Hf Hf Hf O Hf O Hf O O O Hf O Hf O O O O O Hf O O O O O Hf O O Hf O Hf O O O Hf O O Hf Hf O O O Ti O O Yb O Ti O Ti Ti O O O O Ti O O Yb O O Ti O", "tags": "11001100000011010001100001110101101101101100000100001011100001010101011112222112122221212122212121222122211211112112121221211112221211111111221211111111111111111111111", "positions_angstrom": [[0.108, 5.233, 12.427], [3.441, 5.478, 10.549], [2.245, 6.961, 5.933], [9.739, 0.756, 5.147], [1.032, 1.215, 11.112], [6.699, 10.278, 10.315], [4.377, 3.445, 6.715], [8.325, 4.834, 6.495], [2.793, 5.748, 6.862], [3.972, 4.904, 6.082], [1.731, 2.239, 8.785], [9.006, 8.667, 5.474], [5.433, 1.727, 15.641], [4.939, 9.556, 12.307], [6.05, 4.673, 8.723], [7.618, 0.434, 11.452], [5.438, 9.182, 6.551], [8.047, 7.608, 6.272], [8.058, 1.578, 6.917], [2.721, 3.143, 11.196], [4.028, 7.991, 10.328], [2.16, 9.079, 7.684], [0.265, 2.458, 6.723], [9.608, 6.411, 8.506], [4.755, 3.789, 8.275], [6.942, 3.724, 9.679], [0.038, 9.514, 12.374], [0.075, 10.415, 11.03], [3.973, 8.956, 5.876], [8.258, 4.312, 11.761], [6.451, 1.424, 6.795], [7.182, 1.998, 11.848], [3.463, 4.979, 13.075], [10.213, 9.863, 7.354], [9.744, 4.78, 11.175], [0.12, 3.596, 10.425], [1.187, 9.284, 5.276], [5.649, 6.095, 9.355], [3.772, 4.307, 11.596], [9.506, 5.06, 7.608], [9.47, 5.954, 10.052], [1.457, 9.057, 13.081], [5.422, 9.258, 8.194], [1.712, 4.614, 7.333], [3.032, 2.526, 6.601], [6.487, 8.022, 6.145], [5.645, 2.652, 6.083], [4.105, 6.586, 9.59], [9.346, 2.083, 6.057], [3.34, 6.514, 8.174], [2.411, 8.58, 6.148], [6.914, 4.845, 7.342], [7.66, 10.231, 12.912], [8.411, 7.38, 7.88], [0.512, 9.498, 9.782], [5.786, 7.27, 13.56], [1.406, 2.587, 10.365], [0.404, 7.352, 8.277], [8.251, 6.157, 5.558], [1.647, 2.975, 7.356], [6.047, 0.08, 5.991], [3.87, 9.388, 11.148], [5.942, 1.275, 8.328], [6.922, 3.52, 11.278], [10.173, 9.781, 5.733], [5.528, 10.498, 9.224], [8.738, 3.546, 5.573], [4.131, 0.077, 10.043], [0.667, 8.96, 8.298], [5.374, 3.94, 11.686], [2.444, 9.459, 11.846], [6.244, 4.628, 14.338], [10.39, 5.705, 16.663], [1.981, 4.429, 22.321], [8.978, 4.422, 22.327], [0.23, 0.287, 22.029], [0.235, 7.012, 23.422], [7.243, 8.186, 19.53], [5.69, 7.777, 18.13], [7.232, 5.538, 22.042], [7.264, 3.769, 19.352], [7.232, 0.289, 22.036], [5.484, 5.868, 23.853], [0.214, 3.009, 21.838], [3.731, 1.759, 23.422], [8.82, 9.514, 20.221], [1.98, 0.619, 23.839], [4.224, 6.126, 15.724], [5.478, 3.057, 23.807], [1.859, 4.0, 20.224], [1.99, 8.312, 23.785], [3.748, 8.261, 21.834], [0.226, 1.76, 23.421], [5.601, 9.326, 20.278], [3.739, 7.014, 23.422], [8.915, 7.994, 18.131], [8.985, 8.309, 23.799], [4.686, 9.054, 15.485], [1.985, 5.872, 23.845], [1.973, 3.059, 23.788], [5.485, 9.674, 22.318], [0.109, 8.736, 19.5], [8.981, 0.614, 23.847], [3.734, 0.289, 22.027], [5.489, 8.31, 23.797], [4.767, 5.925, 17.609], [2.634, 2.879, 16.637], [5.484, 4.423, 22.33], [7.09, 10.022, 18.346], [3.694, 3.545, 19.67], [2.077, 9.256, 20.092], [5.967, 9.282, 13.917], [5.476, 0.614, 23.845], [0.724, 3.201, 17.798], [0.71, 9.488, 17.717], [7.229, 1.76, 23.429], [5.472, 4.408, 20.206], [8.98, 9.673, 22.32], [9.687, 0.808, 15.463], [8.988, 5.867, 23.851], [3.739, 3.01, 21.841], [7.822, 6.435, 16.098], [3.736, 5.536, 22.037], [2.214, 0.253, 18.394], [9.987, 8.575, 15.465], [3.46, 4.35, 17.803], [6.195, 4.534, 17.639], [8.972, 3.057, 23.805], [7.227, 3.007, 21.844], [1.983, 9.678, 22.314], [9.172, 4.394, 20.132], [0.231, 5.535, 22.036], [3.9, 8.293, 19.718], [3.671, 6.463, 19.209], [0.115, 2.802, 19.7], [0.799, 0.991, 19.603], [6.115, 2.009, 19.402], [3.252, 1.966, 18.601], [7.412, 4.456, 15.933], [0.342, 6.828, 19.43], [0.229, 8.26, 21.836], [7.237, 7.014, 23.429], [9.386, 5.928, 18.488], [7.238, 8.258, 21.839], [1.668, 7.545, 13.521], [7.567, 6.206, 19.377], [10.322, 3.971, 16.337], [6.878, 2.438, 15.935], [8.672, 4.078, 17.665], [1.477, 5.574, 13.838], [7.184, 9.257, 15.74], [0.491, 10.178, 15.796], [1.435, 3.899, 15.348], [5.42, 9.508, 17.003], [4.963, 5.813, 14.091], [1.86, 0.994, 16.561], [5.884, 0.872, 14.348], [9.027, 3.594, 15.013], [1.604, 10.018, 14.376], [7.305, 0.735, 19.67], [9.09, 0.514, 10.81], [8.648, 1.958, 19.494], [8.079, 1.52, 14.379], [4.198, 2.734, 15.446], [5.126, 0.795, 16.915], [8.492, 8.111, 16.25], [3.748, 9.447, 18.091]]}, "structure_after_r2SCAN": {"cell_angstrom": [10.5, 10.5, 29.0], "elements": "O O O O O O Si Si Si O O O Si O Si Si Si Si O O O O O Si O O O Si O O Si O O O Si O O O Si O O Si O O O O O Si Si O Si O O O O O Si O O Si O Si O Si Si Si O O Si O O O O Hf Hf O Hf Hf O O Hf O O O Hf O O O O O O O Hf O Hf O O O O O Hf Hf O O O Hf Hf Hf O Hf O Hf O O O Hf O Hf O O O O O Hf O O O O O Hf O O Hf O Hf O O O Hf O O Hf Hf O O O Ti O O Yb O Ti O Ti Ti O O O O Ti O O Yb O O Ti O", "tags": "11001100000011010001100001110101101101101100000100001011100001010101011112222112122221212122212121222122211211112112121221211112221211111111221211111111111111111111111", "positions_angstrom": [[0.107, 5.223, 12.436], [3.458, 5.466, 10.565], [2.245, 6.961, 5.933], [9.739, 0.756, 5.147], [1.014, 1.213, 11.133], [6.687, 10.282, 10.322], [4.377, 3.445, 6.715], [8.325, 4.834, 6.495], [2.793, 5.748, 6.862], [3.972, 4.904, 6.082], [1.731, 2.239, 8.785], [9.006, 8.667, 5.474], [5.381, 1.711, 15.664], [4.945, 9.522, 12.294], [6.05, 4.673, 8.723], [7.608, 0.417, 11.465], [5.438, 9.182, 6.551], [8.047, 7.608, 6.272], [8.058, 1.578, 6.917], [2.714, 3.135, 11.211], [3.998, 7.989, 10.324], [2.16, 9.079, 7.684], [0.265, 2.458, 6.723], [9.608, 6.411, 8.506], [4.755, 3.789, 8.275], [6.944, 3.722, 9.678], [0.037, 9.446, 12.347], [0.076, 10.398, 11.036], [3.973, 8.956, 5.876], [8.263, 4.302, 11.757], [6.451, 1.424, 6.795], [7.19, 1.993, 11.847], [3.464, 4.965, 13.1], [10.213, 9.863, 7.354], [9.749, 4.774, 11.171], [0.122, 3.59, 10.428], [1.187, 9.284, 5.276], [5.646, 6.091, 9.366], [3.773, 4.295, 11.616], [9.506, 5.06, 7.608], [9.48, 5.954, 10.056], [1.451, 9.03, 13.08], [5.422, 9.258, 8.194], [1.712, 4.614, 7.333], [3.032, 2.526, 6.601], [6.487, 8.022, 6.145], [5.645, 2.652, 6.083], [4.099, 6.58, 9.592], [9.346, 2.083, 6.057], [3.34, 6.514, 8.174], [2.411, 8.58, 6.148], [6.914, 4.845, 7.342], [7.622, 10.234, 12.938], [8.411, 7.38, 7.88], [0.524, 9.51, 9.776], [5.794, 7.286, 13.631], [1.406, 2.576, 10.368], [0.404, 7.352, 8.277], [8.251, 6.157, 5.558], [1.647, 2.975, 7.356], [6.047, 0.08, 5.991], [3.858, 9.385, 11.142], [5.942, 1.275, 8.328], [6.924, 3.512, 11.273], [10.173, 9.781, 5.733], [5.521, 10.5, 9.223], [8.738, 3.546, 5.573], [4.123, 0.081, 10.046], [0.667, 8.96, 8.298], [5.374, 3.909, 11.689], [2.446, 9.473, 11.868], [6.234, 4.636, 14.355], [10.368, 5.75, 16.742], [1.89, 4.414, 22.315], [8.887, 4.408, 22.321], [0.138, 0.272, 22.023], [0.143, 6.997, 23.416], [7.137, 8.187, 19.55], [5.595, 7.76, 18.159], [7.141, 5.523, 22.036], [7.17, 3.769, 19.374], [7.141, 0.274, 22.03], [5.392, 5.854, 23.847], [0.122, 2.994, 21.832], [3.639, 1.744, 23.416], [8.719, 9.51, 20.236], [1.888, 0.604, 23.833], [4.23, 6.118, 15.811], [5.387, 3.042, 23.8], [1.812, 3.899, 20.232], [1.898, 8.297, 23.779], [3.657, 8.246, 21.828], [0.134, 1.746, 23.415], [5.5, 9.321, 20.285], [3.648, 6.999, 23.416], [8.808, 8.008, 18.172], [8.894, 8.295, 23.793], [4.572, 9.105, 15.424], [1.894, 5.858, 23.839], [1.882, 3.044, 23.782], [5.394, 9.659, 22.312], [-0.003, 8.735, 19.509], [8.89, 0.599, 23.841], [3.643, 0.274, 22.021], [5.398, 8.296, 23.791], [4.686, 5.879, 17.705], [2.565, 2.862, 16.674], [5.393, 4.408, 22.324], [6.993, 10.015, 18.368], [3.648, 3.4, 19.697], [1.968, 9.267, 20.091], [5.926, 9.297, 13.924], [5.385, 0.599, 23.839], [0.667, 3.193, 17.819], [0.588, 9.461, 17.709], [7.137, 1.745, 23.423], [5.364, 4.409, 20.204], [8.889, 9.658, 22.314], [9.582, 0.785, 15.413], [8.896, 5.852, 23.845], [3.647, 2.995, 21.835], [7.79, 6.39, 16.213], [3.645, 5.521, 22.031], [2.072, 0.224, 18.371], [9.9, 8.549, 15.461], [3.43, 4.279, 17.871], [6.139, 4.507, 17.677], [8.881, 3.042, 23.799], [7.135, 2.992, 21.838], [1.892, 9.663, 22.308], [9.079, 4.385, 20.14], [0.14, 5.52, 22.03], [3.787, 8.315, 19.712], [3.528, 6.511, 19.197], [0.036, 2.8, 19.711], [0.659, 0.984, 19.571], [5.968, 2.031, 19.448], [3.168, 1.879, 18.581], [7.341, 4.436, 15.984], [0.208, 6.837, 19.463], [0.137, 8.245, 21.83], [7.146, 6.999, 23.422], [9.271, 5.948, 18.502], [7.147, 8.244, 21.833], [1.704, 7.522, 13.523], [7.454, 6.214, 19.394], [10.275, 4.017, 16.385], [6.822, 2.443, 15.945], [8.609, 4.093, 17.693], [1.472, 5.553, 13.852], [7.057, 9.202, 15.782], [0.398, 10.159, 15.782], [1.405, 3.922, 15.397], [5.299, 9.466, 16.988], [4.945, 5.831, 14.153], [1.744, 0.998, 16.558], [5.848, 0.878, 14.358], [8.973, 3.619, 15.066], [1.542, 9.995, 14.381], [7.188, 0.74, 19.679], [9.083, 0.482, 10.84], [8.527, 1.978, 19.487], [8.018, 1.59, 14.346], [4.129, 2.702, 15.491], [5.112, 0.772, 16.938], [8.407, 8.101, 16.29], [3.625, 9.441, 18.078]]}, "run_times": ["melt and quench of 2 cells with the learned potential PET-MAD, 64 runs (167 atoms): 2,597 to 5,814 s each on 4 vCPUs (AMD EPYC, Intel Xeon).", "r²SCAN relaxation in VASP, 128 runs (167 atoms): 1,083 to 16,173 s each on 16 vCPUs (AMD EPYC, Intel Xeon).", "HSE06 single point in VASP, 4 runs (167 atoms): 1,856 to 2,210 s each on 16 vCPUs (AMD EPYC, Intel Xeon)."]}